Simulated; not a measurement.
{"formula": "K2Pb(SeO4)2", "space_group": "R-3m", "property": "refractive index and optical absorption", "method": {"name": "r²SCAN with spin–orbit coupling, by independent particles, with the shift that would give HSE06's gap without the coupling, and without excitons, local fields or phonons", "program": "dft", "known_error": "In our tests it missed 15 measured gaps of compounds of Tl, Pb or Bi by 0.4 eV on average, mostly too low, and eight refractive indices were 4% too high."}, "notes": ["Each transition is smeared by 0.1 eV, which limits how well an onset is placed.", "The remaining notes are on the crystal's structure and ground state.", "The gap in r²SCAN is typically 20 to 30% too narrow, by our tests.", "With spin–orbit coupling a gap in r²SCAN is usually too narrow, so it needn't be nearer the real one than the gap without."], "values": {"refractive_index_at_long_wavelengths": 1.81, "electronic_permittivity": 3.26, "refractive_index_at_589_nm": 1.84, "refractive_index_at_589_nm_by_polarisation": {"across c": 1.83, "along c": 1.84}, "birefringence_at_long_wavelengths": 0.007, "birefringence_at_589_nm": 0.005, "abbe_number": 36, "onset_of_direct_absorption_at_1_per_μm_eV": 5.36, "onset_above_band_gap_eV": 0.4, "onset_of_direct_absorption_at_10_per_μm_eV": 5.36, "direct_absorption_at_589_nm_per_μm": 0, "efficiency_of_an_ideal_solar_cell_0.5_μm_thick_by_direct_absorption_percent": 0.0}, "structure": {"cell": {"a": 5.699, "c": 21.149}, "sites": [["K", "6c", 0, 0, 0.1996], ["Pb", "3a", 0, 0, 0], ["Se", "6c", 0, 0, 0.4012], ["O", "6c", 0, 0, 0.3238], ["O", "18h", 0.1578, 0.8422, 0.5726]], "relaxed_in": "r²SCAN", "starting_structure": "a calculated one, made by putting other elements into a structure from the Materials Project or the Crystallography Open Database and relaxing it with the learned potential PET-OMat"}, "ground_state": {"method": "r²SCAN", "program": "dft", "energy_above_hull_meV_per_atom": 0, "magnetic_order": "none"}, "notes_on_the_results": {"notes": ["Every transition is moved up by 0.97 eV, which without the coupling would make the least direct gap 5.73 eV, as in HSE06. The coupling narrows r²SCAN's least direct gap by 0.37 eV, to 4.39 eV, which the shift makes 5.36 eV. It narrows r²SCAN's band gap by 0.34 eV, and the same change turns the 5.30 eV in HSE06 into 4.96 eV.", "Up to 12 eV, the mean ε₂, smoothed by 0.1 eV, has peaks of 2.1 at 5.5 eV, 3.7 at 6.7 eV, 3.2 at 8.3 eV and 3.7 at 10.2 eV.", "Without the coupling, by the same functional and shift, absorption would reach 1 per μm at 5.73 eV, which is 0.43 eV above its band gap of 5.30 eV; the index at 589 nm would be 1.82; the Abbe number would be 40.6; a film's efficiency would be 0.0%."]}, "run_times": {"this_property": ["r²SCAN single point, 2 runs (13 atoms): 10 s (4×4×4 k-mesh) and 15 s (196 k-points) on 4 vCPUs (Intel Xeon).", "HSE06 single point with band energies (13 atoms, 36 k-points, bands at 3 k-points): 12 s on 16 vCPUs (AMD EPYC).", "r²SCAN+SOC single point with band energies (13 atoms, 4×4×4 k-mesh, with a search for the band edges over many further k-points): 6 s on 16 vCPUs (AMD EPYC).", "r²SCAN+SOC single point with independent-particle optics (13 atoms, 108 k-points, 6,912-point k-mesh for the optics, 196 bands): 6.8 min on 16 vCPUs (AMD EPYC).", "r²SCAN single point with independent-particle optics (13 atoms, 108 k-points, 6,912-point k-mesh for the optics, 98 bands): 58 s on 16 vCPUs (AMD EPYC).", "r²SCAN single point with independent-particle optics (13 atoms, 108 k-points, 98 bands, k·p interpolation between the k-points): 46 s on 4 vCPUs (Intel Xeon).", "Together these used 2.2 vCPU-hours."]}}